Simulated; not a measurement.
{"series": "A free film of wurtzite (P6₃mc) ZnO with (11-20) faces, 10 layers of cations thick, at its crystal's own lattice, with both faces ended alike", "what_changes": "the ending", "about": "These values are gathered from the members' own records, and the series may have further members that aren't given here. A pair of members is compared in the methods that have both. The methods disagree on it if two put it in opposite orders, each by more than any stated margin, and it's otherwise too close to tell if one is within that margin. Signs are counted likewise. A percentage is null where the mean size is within the margin. Agreement between methods doesn't show that they're right.", "quantities": [{"quantity": "the film's gap, in eV", "methods_and_checks": [{"for": ["bare"], "about": "Single points, in VASP unless another code is named, on r²SCAN+rVV10 structures that the learned potential PET-MAD searched, at 0 K with static nuclei. One-shot HSE06 is HSE06's energy and levels on r²SCAN+rVV10's orbitals, without self-consistency. The crystals' ionisation energies in HSE06, one-shot or self-consistent, against 9 from photoemission on oxides and GaN: 7% off on average (our mark is 10%), and 3 are too large in size; the changes between them are 71% off (mark 50%), and 24 of 27 go the right way. This missed our marks. A search with twice the effort, from another seed, found a lower form, by over 0.02 J/m², in 0 of 40 bare films that keep their phase. The largest gain was 0.00 J/m², or 0% of their mean surface energy. The records give the forms so found, but a film with no such start may have missed as much. One-shot gaps are wider than self-consistent ones by 10% in TiO2, 32% in CeO2, and within 5% of them in our other compounds that had both."}, {"for": ["1 × (H2O taken up) on each face", "2 × (H2O taken up) on each face", "3 × (H2O taken up) on each face", "4 × (H2O taken up) on each face", "1 × (HF taken up) on each face", "3 × (HF taken up) on each face", "1 × (HCl taken up) on each face", "1 × (NH3 taken up) on each face", "1 × (O replaced by NH) on each face"], "about": "Single points, in VASP unless another code is named, on r²SCAN+rVV10 structures that the learned potential PET-MAD searched, at 0 K with static nuclei. One-shot HSE06 is HSE06's energy and levels on r²SCAN+rVV10's orbitals, without self-consistency. The crystals' ionisation energies in HSE06, one-shot or self-consistent, against 9 from photoemission on oxides and GaN: 7% off on average (our mark is 10%), and 3 are too large in size; the changes between them are 71% off (mark 50%), and 24 of 27 go the right way. This missed our marks. A search with twice the effort, from another seed, found a lower form, by over 0.02 J/m², in 3 of 34 films with an ending or moved ions that keep their phase. The largest gain was 0.09 J/m², or 8% of their mean surface energy. The records give the forms so found, but a film with no such start may have missed as much. With hydrogen on the faces, the levels depend on which of several nearly tied arrangements is lowest. In 33 of our first 94 watered films with several forms, those within 0.1 eV of each other differed by over 0.5 eV in the vacuum's step, and by up to 1.9 eV, or 30% of an ionisation energy. One-shot gaps are wider than self-consistent ones by 10% in TiO2, 32% in CeO2, and within 5% of them in our other compounds that had both."}, {"for": ["1 × (O replaced by 2 F) on each face", "1 × (O replaced by 2 Cl) on each face", "1 × (3 O replaced by 2 N) on each face", "1 × (O added as a peroxide) on each face"], "about": "Single points, in VASP unless another code is named, on r²SCAN+rVV10 structures that the learned potential PET-MAD searched, at 0 K with static nuclei. One-shot HSE06 is HSE06's energy and levels on r²SCAN+rVV10's orbitals, without self-consistency. The crystals' ionisation energies in HSE06, one-shot or self-consistent, against 9 from photoemission on oxides and GaN: 7% off on average (our mark is 10%), and 3 are too large in size; the changes between them are 71% off (mark 50%), and 24 of 27 go the right way. This missed our marks. A search with twice the effort, from another seed, found a lower form, by over 0.02 J/m², in 3 of 34 films with an ending or moved ions that keep their phase. The largest gain was 0.09 J/m², or 8% of their mean surface energy. The records give the forms so found, but a film with no such start may have missed as much. One-shot gaps are wider than self-consistent ones by 10% in TiO2, 32% in CeO2, and within 5% of them in our other compounds that had both."}], "members": [{"member": "bare", "r²SCAN+rVV10": 1.45, "one-shot HSE06": 2.78}, {"member": "1 × (H2O taken up) on each face", "r²SCAN+rVV10": 1.49, "one-shot HSE06": 2.84}, {"member": "2 × (H2O taken up) on each face", "r²SCAN+rVV10": 1.58, "one-shot HSE06": 2.94}, {"member": "3 × (H2O taken up) on each face", "note": "It was cut through a plane of cations, which left at least one face grooved or stepped, with its outer plane only partly filled. Its layers here are equal groups of cations in order of their heights as cut, and one may span two planes. It lies on another cut of the crystal than the one that breaks the fewest bonds, on which it ended higher or left its phase. Like films may lie on either cut, and a difference between them can be mainly due to that. The bare film that its change counts from lies on another cut of the crystal, so that change includes rearranging the film from one cut to the other. Some of its molecules are on no cation, and its levels depend on how those are turned, so they aren't compared."}, {"member": "4 × (H2O taken up) on each face", "note": "It was cut through a plane of cations, which left at least one face grooved or stepped, with its outer plane only partly filled. Its layers here are equal groups of cations in order of their heights as cut, and one may span two planes. It lies on another cut of the crystal than the one that breaks the fewest bonds, on which it ended higher or left its phase. Like films may lie on either cut, and a difference between them can be mainly due to that. The bare film that its change counts from lies on another cut of the crystal, so that change includes rearranging the film from one cut to the other. Some of its molecules are on no cation, and its levels depend on how those are turned, so they aren't compared."}, {"member": "1 × (HF taken up) on each face", "note": "It was cut through a plane of cations, which left at least one face grooved or stepped, with its outer plane only partly filled. Its layers here are equal groups of cations in order of their heights as cut, and one may span two planes. It lies on another cut of the crystal than the one that breaks the fewest bonds, on which it ended higher or left its phase. Like films may lie on either cut, and a difference between them can be mainly due to that. The bare film that its change counts from lies on another cut of the crystal, so that change includes rearranging the film from one cut to the other.", "r²SCAN+rVV10": 1.49, "one-shot HSE06": 2.84}, {"member": "3 × (HF taken up) on each face", "r²SCAN+rVV10": 1.61, "one-shot HSE06": 2.99}, {"member": "1 × (HCl taken up) on each face", "note": "It was cut through a plane of cations, which left at least one face grooved or stepped, with its outer plane only partly filled. Its layers here are equal groups of cations in order of their heights as cut, and one may span two planes. It lies on another cut of the crystal than the one that breaks the fewest bonds, on which it ended higher or left its phase. Like films may lie on either cut, and a difference between them can be mainly due to that. The bare film that its change counts from lies on another cut of the crystal, so that change includes rearranging the film from one cut to the other.", "r²SCAN+rVV10": 1.54, "one-shot HSE06": 2.89}, {"member": "1 × (NH3 taken up) on each face", "r²SCAN+rVV10": 1.49, "one-shot HSE06": 2.83}, {"member": "1 × (O replaced by 2 F) on each face", "note": "It was cut through a plane of cations, which left at least one face grooved or stepped, with its outer plane only partly filled. Its layers here are equal groups of cations in order of their heights as cut, and one may span two planes. It lies on another cut of the crystal than the one that breaks the fewest bonds, on which it ended higher or left its phase. Like films may lie on either cut, and a difference between them can be mainly due to that. The bare film that its change counts from lies on another cut of the crystal, so that change includes rearranging the film from one cut to the other.", "r²SCAN+rVV10": 1.43, "one-shot HSE06": 2.78}, {"member": "1 × (O replaced by 2 Cl) on each face", "note": "It was cut through a plane of cations, which left at least one face grooved or stepped, with its outer plane only partly filled. Its layers here are equal groups of cations in order of their heights as cut, and one may span two planes. It lies on another cut of the crystal than the one that breaks the fewest bonds, on which it ended higher or left its phase. Like films may lie on either cut, and a difference between them can be mainly due to that. The bare film that its change counts from lies on another cut of the crystal, so that change includes rearranging the film from one cut to the other.", "r²SCAN+rVV10": 1.53, "one-shot HSE06": 2.84}, {"member": "1 × (O replaced by NH) on each face", "r²SCAN+rVV10": 1.37, "one-shot HSE06": 2.64}, {"member": "1 × (3 O replaced by 2 N) on each face", "r²SCAN+rVV10": 1.06, "one-shot HSE06": 2.2}, {"member": "1 × (O added as a peroxide) on each face", "r²SCAN+rVV10": 1.19, "one-shot HSE06": 2.46}], "agreement": {"margin": 0.05, "one-shot HSE06 against r²SCAN+rVV10": {"on_each_member's_sign": {"agree": 12, "disagree": 0}, "on_each_pair's_order": {"agree": 48, "disagree": 0, "too_close_to_tell": 18}, "mean_difference": 1.32, "mean_absolute_difference_as_percent_of_the_mean_size": 91.7, "mean_absolute_difference_in_changes_between_members_as_percent_of_their_mean_size": 37.6}}}, {"quantity": "the crystal's ionisation energy through the film's faces, as their mean, in eV", "methods_and_checks": [{"for": ["bare"], "about": "Single points, in VASP unless another code is named, on r²SCAN+rVV10 structures that the learned potential PET-MAD searched, at 0 K with static nuclei. One-shot HSE06 is HSE06's energy and levels on r²SCAN+rVV10's orbitals, without self-consistency. The crystals' ionisation energies in HSE06, one-shot or self-consistent, against 9 from photoemission on oxides and GaN: 7% off on average (our mark is 10%), and 3 are too large in size; the changes between them are 71% off (mark 50%), and 24 of 27 go the right way. This missed our marks. A search with twice the effort, from another seed, found a lower form, by over 0.02 J/m², in 0 of 40 bare films that keep their phase. The largest gain was 0.00 J/m², or 0% of their mean surface energy. The records give the forms so found, but a film with no such start may have missed as much. One-shot gaps are wider than self-consistent ones by 10% in TiO2, 32% in CeO2, and within 5% of them in our other compounds that had both."}, {"for": ["1 × (H2O taken up) on each face", "2 × (H2O taken up) on each face", "3 × (H2O taken up) on each face", "4 × (H2O taken up) on each face", "1 × (HF taken up) on each face", "3 × (HF taken up) on each face", "1 × (HCl taken up) on each face", "1 × (NH3 taken up) on each face", "1 × (O replaced by NH) on each face"], "about": "Single points, in VASP unless another code is named, on r²SCAN+rVV10 structures that the learned potential PET-MAD searched, at 0 K with static nuclei. One-shot HSE06 is HSE06's energy and levels on r²SCAN+rVV10's orbitals, without self-consistency. The crystals' ionisation energies in HSE06, one-shot or self-consistent, against 9 from photoemission on oxides and GaN: 7% off on average (our mark is 10%), and 3 are too large in size; the changes between them are 71% off (mark 50%), and 24 of 27 go the right way. This missed our marks. A search with twice the effort, from another seed, found a lower form, by over 0.02 J/m², in 3 of 34 films with an ending or moved ions that keep their phase. The largest gain was 0.09 J/m², or 8% of their mean surface energy. The records give the forms so found, but a film with no such start may have missed as much. With hydrogen on the faces, the levels depend on which of several nearly tied arrangements is lowest. In 33 of our first 94 watered films with several forms, those within 0.1 eV of each other differed by over 0.5 eV in the vacuum's step, and by up to 1.9 eV, or 30% of an ionisation energy. One-shot gaps are wider than self-consistent ones by 10% in TiO2, 32% in CeO2, and within 5% of them in our other compounds that had both."}, {"for": ["1 × (O replaced by 2 F) on each face", "1 × (O replaced by 2 Cl) on each face", "1 × (3 O replaced by 2 N) on each face", "1 × (O added as a peroxide) on each face"], "about": "Single points, in VASP unless another code is named, on r²SCAN+rVV10 structures that the learned potential PET-MAD searched, at 0 K with static nuclei. One-shot HSE06 is HSE06's energy and levels on r²SCAN+rVV10's orbitals, without self-consistency. The crystals' ionisation energies in HSE06, one-shot or self-consistent, against 9 from photoemission on oxides and GaN: 7% off on average (our mark is 10%), and 3 are too large in size; the changes between them are 71% off (mark 50%), and 24 of 27 go the right way. This missed our marks. A search with twice the effort, from another seed, found a lower form, by over 0.02 J/m², in 3 of 34 films with an ending or moved ions that keep their phase. The largest gain was 0.09 J/m², or 8% of their mean surface energy. The records give the forms so found, but a film with no such start may have missed as much. One-shot gaps are wider than self-consistent ones by 10% in TiO2, 32% in CeO2, and within 5% of them in our other compounds that had both."}], "members": [{"member": "bare", "r²SCAN+rVV10": 6.25, "one-shot HSE06": 7.31}, {"member": "1 × (H2O taken up) on each face", "r²SCAN+rVV10": 6.34, "one-shot HSE06": 7.4}, {"member": "2 × (H2O taken up) on each face", "r²SCAN+rVV10": 5.68, "one-shot HSE06": 6.74}, {"member": "3 × (H2O taken up) on each face", "note": "It was cut through a plane of cations, which left at least one face grooved or stepped, with its outer plane only partly filled. Its layers here are equal groups of cations in order of their heights as cut, and one may span two planes. It lies on another cut of the crystal than the one that breaks the fewest bonds, on which it ended higher or left its phase. Like films may lie on either cut, and a difference between them can be mainly due to that. The bare film that its change counts from lies on another cut of the crystal, so that change includes rearranging the film from one cut to the other. Some of its molecules are on no cation, and its levels depend on how those are turned, so they aren't compared."}, {"member": "4 × (H2O taken up) on each face", "note": "It was cut through a plane of cations, which left at least one face grooved or stepped, with its outer plane only partly filled. Its layers here are equal groups of cations in order of their heights as cut, and one may span two planes. It lies on another cut of the crystal than the one that breaks the fewest bonds, on which it ended higher or left its phase. Like films may lie on either cut, and a difference between them can be mainly due to that. The bare film that its change counts from lies on another cut of the crystal, so that change includes rearranging the film from one cut to the other. Some of its molecules are on no cation, and its levels depend on how those are turned, so they aren't compared."}, {"member": "1 × (HF taken up) on each face", "note": "It was cut through a plane of cations, which left at least one face grooved or stepped, with its outer plane only partly filled. Its layers here are equal groups of cations in order of their heights as cut, and one may span two planes. It lies on another cut of the crystal than the one that breaks the fewest bonds, on which it ended higher or left its phase. Like films may lie on either cut, and a difference between them can be mainly due to that. The bare film that its change counts from lies on another cut of the crystal, so that change includes rearranging the film from one cut to the other.", "r²SCAN+rVV10": 6.17, "one-shot HSE06": 7.23}, {"member": "3 × (HF taken up) on each face", "r²SCAN+rVV10": 6.81, "one-shot HSE06": 7.87}, {"member": "1 × (HCl taken up) on each face", "note": "It was cut through a plane of cations, which left at least one face grooved or stepped, with its outer plane only partly filled. Its layers here are equal groups of cations in order of their heights as cut, and one may span two planes. It lies on another cut of the crystal than the one that breaks the fewest bonds, on which it ended higher or left its phase. Like films may lie on either cut, and a difference between them can be mainly due to that. The bare film that its change counts from lies on another cut of the crystal, so that change includes rearranging the film from one cut to the other.", "r²SCAN+rVV10": 6.37, "one-shot HSE06": 7.43}, {"member": "1 × (NH3 taken up) on each face", "r²SCAN+rVV10": 4.31, "one-shot HSE06": 5.37}, {"member": "1 × (O replaced by 2 F) on each face", "note": "It was cut through a plane of cations, which left at least one face grooved or stepped, with its outer plane only partly filled. Its layers here are equal groups of cations in order of their heights as cut, and one may span two planes. It lies on another cut of the crystal than the one that breaks the fewest bonds, on which it ended higher or left its phase. Like films may lie on either cut, and a difference between them can be mainly due to that. The bare film that its change counts from lies on another cut of the crystal, so that change includes rearranging the film from one cut to the other.", "r²SCAN+rVV10": 6.34, "one-shot HSE06": 7.4}, {"member": "1 × (O replaced by 2 Cl) on each face", "note": "It was cut through a plane of cations, which left at least one face grooved or stepped, with its outer plane only partly filled. Its layers here are equal groups of cations in order of their heights as cut, and one may span two planes. It lies on another cut of the crystal than the one that breaks the fewest bonds, on which it ended higher or left its phase. Like films may lie on either cut, and a difference between them can be mainly due to that. The bare film that its change counts from lies on another cut of the crystal, so that change includes rearranging the film from one cut to the other.", "r²SCAN+rVV10": 6.45, "one-shot HSE06": 7.51}, {"member": "1 × (O replaced by NH) on each face", "r²SCAN+rVV10": 5.41, "one-shot HSE06": 6.47}, {"member": "1 × (3 O replaced by 2 N) on each face", "r²SCAN+rVV10": 5.45, "one-shot HSE06": 6.51}, {"member": "1 × (O added as a peroxide) on each face", "r²SCAN+rVV10": 6.68, "one-shot HSE06": 7.75}], "agreement": {"margin": 0.05, "one-shot HSE06 against r²SCAN+rVV10": {"on_each_member's_sign": {"agree": 12, "disagree": 0}, "on_each_pair's_order": {"agree": 62, "disagree": 0, "too_close_to_tell": 4}, "mean_difference": 1.06, "mean_absolute_difference_as_percent_of_the_mean_size": 17.6, "mean_absolute_difference_in_changes_between_members_as_percent_of_their_mean_size": 0.2}}}, {"quantity": "the mean surface stress, in N/m", "methods_and_checks": [{"for": ["bare"], "about": "Single points, in VASP unless another code is named, on r²SCAN+rVV10 structures that the learned potential PET-MAD searched, at 0 K with static nuclei. One-shot HSE06 is HSE06's energy and levels on r²SCAN+rVV10's orbitals, without self-consistency. It hasn't been checked against measurements. A search with twice the effort, from another seed, found a lower form, by over 0.02 J/m², in 0 of 40 bare films that keep their phase. The largest gain was 0.00 J/m², or 0% of their mean surface energy. The records give the forms so found, but a film with no such start may have missed as much."}, {"for": ["1 × (H2O taken up) on each face", "2 × (H2O taken up) on each face", "3 × (H2O taken up) on each face", "4 × (H2O taken up) on each face", "1 × (HF taken up) on each face", "3 × (HF taken up) on each face", "1 × (HCl taken up) on each face", "1 × (NH3 taken up) on each face", "1 × (O replaced by 2 F) on each face", "1 × (O replaced by 2 Cl) on each face", "1 × (O replaced by NH) on each face", "1 × (3 O replaced by 2 N) on each face", "1 × (O added as a peroxide) on each face"], "about": "Single points, in VASP unless another code is named, on r²SCAN+rVV10 structures that the learned potential PET-MAD searched, at 0 K with static nuclei. One-shot HSE06 is HSE06's energy and levels on r²SCAN+rVV10's orbitals, without self-consistency. It hasn't been checked against measurements. A search with twice the effort, from another seed, found a lower form, by over 0.02 J/m², in 3 of 34 films with an ending or moved ions that keep their phase. The largest gain was 0.09 J/m², or 8% of their mean surface energy. The records give the forms so found, but a film with no such start may have missed as much."}], "members": [{"member": "bare", "r²SCAN+rVV10": -0.51}, {"member": "1 × (H2O taken up) on each face", "r²SCAN+rVV10": 0.68}, {"member": "2 × (H2O taken up) on each face", "r²SCAN+rVV10": 2.19}, {"member": "3 × (H2O taken up) on each face", "note": "It was cut through a plane of cations, which left at least one face grooved or stepped, with its outer plane only partly filled. Its layers here are equal groups of cations in order of their heights as cut, and one may span two planes. It lies on another cut of the crystal than the one that breaks the fewest bonds, on which it ended higher or left its phase. Like films may lie on either cut, and a difference between them can be mainly due to that. The bare film that its change counts from lies on another cut of the crystal, so that change includes rearranging the film from one cut to the other. Some of its molecules are on no cation, and its levels depend on how those are turned, so they aren't compared.", "r²SCAN+rVV10": 0.03}, {"member": "4 × (H2O taken up) on each face", "note": "It was cut through a plane of cations, which left at least one face grooved or stepped, with its outer plane only partly filled. Its layers here are equal groups of cations in order of their heights as cut, and one may span two planes. It lies on another cut of the crystal than the one that breaks the fewest bonds, on which it ended higher or left its phase. Like films may lie on either cut, and a difference between them can be mainly due to that. The bare film that its change counts from lies on another cut of the crystal, so that change includes rearranging the film from one cut to the other. Some of its molecules are on no cation, and its levels depend on how those are turned, so they aren't compared.", "r²SCAN+rVV10": 0.52}, {"member": "1 × (HF taken up) on each face", "note": "It was cut through a plane of cations, which left at least one face grooved or stepped, with its outer plane only partly filled. Its layers here are equal groups of cations in order of their heights as cut, and one may span two planes. It lies on another cut of the crystal than the one that breaks the fewest bonds, on which it ended higher or left its phase. Like films may lie on either cut, and a difference between them can be mainly due to that. The bare film that its change counts from lies on another cut of the crystal, so that change includes rearranging the film from one cut to the other.", "r²SCAN+rVV10": 0.27}, {"member": "3 × (HF taken up) on each face", "r²SCAN+rVV10": 0.14}, {"member": "1 × (HCl taken up) on each face", "note": "It was cut through a plane of cations, which left at least one face grooved or stepped, with its outer plane only partly filled. Its layers here are equal groups of cations in order of their heights as cut, and one may span two planes. It lies on another cut of the crystal than the one that breaks the fewest bonds, on which it ended higher or left its phase. Like films may lie on either cut, and a difference between them can be mainly due to that. The bare film that its change counts from lies on another cut of the crystal, so that change includes rearranging the film from one cut to the other.", "r²SCAN+rVV10": -0.12}, {"member": "1 × (NH3 taken up) on each face", "r²SCAN+rVV10": 0.13}, {"member": "1 × (O replaced by 2 F) on each face", "note": "It was cut through a plane of cations, which left at least one face grooved or stepped, with its outer plane only partly filled. Its layers here are equal groups of cations in order of their heights as cut, and one may span two planes. It lies on another cut of the crystal than the one that breaks the fewest bonds, on which it ended higher or left its phase. Like films may lie on either cut, and a difference between them can be mainly due to that. The bare film that its change counts from lies on another cut of the crystal, so that change includes rearranging the film from one cut to the other.", "r²SCAN+rVV10": -0.36}, {"member": "1 × (O replaced by 2 Cl) on each face", "note": "It was cut through a plane of cations, which left at least one face grooved or stepped, with its outer plane only partly filled. Its layers here are equal groups of cations in order of their heights as cut, and one may span two planes. It lies on another cut of the crystal than the one that breaks the fewest bonds, on which it ended higher or left its phase. Like films may lie on either cut, and a difference between them can be mainly due to that. The bare film that its change counts from lies on another cut of the crystal, so that change includes rearranging the film from one cut to the other.", "r²SCAN+rVV10": -0.6}, {"member": "1 × (O replaced by NH) on each face", "r²SCAN+rVV10": -0.7}, {"member": "1 × (3 O replaced by 2 N) on each face", "r²SCAN+rVV10": -2.09}, {"member": "1 × (O added as a peroxide) on each face", "r²SCAN+rVV10": 0.42}]}, {"quantity": "the polar shift in the film's middle, as a percentage of the crystal's", "methods_and_checks": [{"for": ["bare"], "about": "Single points, in VASP unless another code is named, on r²SCAN+rVV10 structures that the learned potential PET-MAD searched, at 0 K with static nuclei. One-shot HSE06 is HSE06's energy and levels on r²SCAN+rVV10's orbitals, without self-consistency. It hasn't been checked against measurements. A search with twice the effort, from another seed, found a lower form, by over 0.02 J/m², in 0 of 40 bare films that keep their phase. The largest gain was 0.00 J/m², or 0% of their mean surface energy. The records give the forms so found, but a film with no such start may have missed as much."}, {"for": ["1 × (H2O taken up) on each face", "2 × (H2O taken up) on each face", "3 × (H2O taken up) on each face", "4 × (H2O taken up) on each face", "1 × (HF taken up) on each face", "3 × (HF taken up) on each face", "1 × (HCl taken up) on each face", "1 × (NH3 taken up) on each face", "1 × (O replaced by NH) on each face"], "about": "Single points, in VASP unless another code is named, on r²SCAN+rVV10 structures that the learned potential PET-MAD searched, at 0 K with static nuclei. One-shot HSE06 is HSE06's energy and levels on r²SCAN+rVV10's orbitals, without self-consistency. It hasn't been checked against measurements. A search with twice the effort, from another seed, found a lower form, by over 0.02 J/m², in 3 of 34 films with an ending or moved ions that keep their phase. The largest gain was 0.09 J/m², or 8% of their mean surface energy. The records give the forms so found, but a film with no such start may have missed as much. With hydrogen on the faces, the levels depend on which of several nearly tied arrangements is lowest. In 33 of our first 94 watered films with several forms, those within 0.1 eV of each other differed by over 0.5 eV in the vacuum's step, and by up to 1.9 eV, or 30% of an ionisation energy."}, {"for": ["1 × (O replaced by 2 F) on each face", "1 × (O replaced by 2 Cl) on each face", "1 × (3 O replaced by 2 N) on each face", "1 × (O added as a peroxide) on each face"], "about": "Single points, in VASP unless another code is named, on r²SCAN+rVV10 structures that the learned potential PET-MAD searched, at 0 K with static nuclei. One-shot HSE06 is HSE06's energy and levels on r²SCAN+rVV10's orbitals, without self-consistency. It hasn't been checked against measurements. A search with twice the effort, from another seed, found a lower form, by over 0.02 J/m², in 3 of 34 films with an ending or moved ions that keep their phase. The largest gain was 0.09 J/m², or 8% of their mean surface energy. The records give the forms so found, but a film with no such start may have missed as much."}], "members": [{"member": "bare", "r²SCAN+rVV10": 100.0}, {"member": "1 × (H2O taken up) on each face", "r²SCAN+rVV10": 100.0}, {"member": "2 × (H2O taken up) on each face", "r²SCAN+rVV10": 100.0}, {"member": "3 × (H2O taken up) on each face", "note": "It was cut through a plane of cations, which left at least one face grooved or stepped, with its outer plane only partly filled. Its layers here are equal groups of cations in order of their heights as cut, and one may span two planes. It lies on another cut of the crystal than the one that breaks the fewest bonds, on which it ended higher or left its phase. Like films may lie on either cut, and a difference between them can be mainly due to that. The bare film that its change counts from lies on another cut of the crystal, so that change includes rearranging the film from one cut to the other. Some of its molecules are on no cation, and its levels depend on how those are turned, so they aren't compared.", "r²SCAN+rVV10": 100.0}, {"member": "4 × (H2O taken up) on each face", "note": "It was cut through a plane of cations, which left at least one face grooved or stepped, with its outer plane only partly filled. Its layers here are equal groups of cations in order of their heights as cut, and one may span two planes. It lies on another cut of the crystal than the one that breaks the fewest bonds, on which it ended higher or left its phase. Like films may lie on either cut, and a difference between them can be mainly due to that. The bare film that its change counts from lies on another cut of the crystal, so that change includes rearranging the film from one cut to the other. Some of its molecules are on no cation, and its levels depend on how those are turned, so they aren't compared.", "r²SCAN+rVV10": 100.0}, {"member": "1 × (HF taken up) on each face", "note": "It was cut through a plane of cations, which left at least one face grooved or stepped, with its outer plane only partly filled. Its layers here are equal groups of cations in order of their heights as cut, and one may span two planes. It lies on another cut of the crystal than the one that breaks the fewest bonds, on which it ended higher or left its phase. Like films may lie on either cut, and a difference between them can be mainly due to that. The bare film that its change counts from lies on another cut of the crystal, so that change includes rearranging the film from one cut to the other.", "r²SCAN+rVV10": 100.0}, {"member": "3 × (HF taken up) on each face", "r²SCAN+rVV10": 100.0}, {"member": "1 × (HCl taken up) on each face", "note": "It was cut through a plane of cations, which left at least one face grooved or stepped, with its outer plane only partly filled. Its layers here are equal groups of cations in order of their heights as cut, and one may span two planes. It lies on another cut of the crystal than the one that breaks the fewest bonds, on which it ended higher or left its phase. Like films may lie on either cut, and a difference between them can be mainly due to that. The bare film that its change counts from lies on another cut of the crystal, so that change includes rearranging the film from one cut to the other.", "r²SCAN+rVV10": 100.0}, {"member": "1 × (NH3 taken up) on each face", "r²SCAN+rVV10": 100.0}, {"member": "1 × (O replaced by 2 F) on each face", "note": "It was cut through a plane of cations, which left at least one face grooved or stepped, with its outer plane only partly filled. Its layers here are equal groups of cations in order of their heights as cut, and one may span two planes. It lies on another cut of the crystal than the one that breaks the fewest bonds, on which it ended higher or left its phase. Like films may lie on either cut, and a difference between them can be mainly due to that. The bare film that its change counts from lies on another cut of the crystal, so that change includes rearranging the film from one cut to the other.", "r²SCAN+rVV10": 100.0}, {"member": "1 × (O replaced by 2 Cl) on each face", "note": "It was cut through a plane of cations, which left at least one face grooved or stepped, with its outer plane only partly filled. Its layers here are equal groups of cations in order of their heights as cut, and one may span two planes. It lies on another cut of the crystal than the one that breaks the fewest bonds, on which it ended higher or left its phase. Like films may lie on either cut, and a difference between them can be mainly due to that. The bare film that its change counts from lies on another cut of the crystal, so that change includes rearranging the film from one cut to the other.", "r²SCAN+rVV10": 100.0}, {"member": "1 × (O replaced by NH) on each face", "r²SCAN+rVV10": 100.0}, {"member": "1 × (3 O replaced by 2 N) on each face", "r²SCAN+rVV10": 100.0}, {"member": "1 × (O added as a peroxide) on each face", "r²SCAN+rVV10": 100.0}]}, {"quantity": "the mean surface energy of its two faces, against free H2O at 0 K, in J/m²", "methods_and_checks": ["Single points, in VASP unless another code is named, on r²SCAN+rVV10 structures that the learned potential PET-MAD searched, at 0 K with static nuclei. One-shot HSE06 is HSE06's energy and levels on r²SCAN+rVV10's orbitals, without self-consistency. r²SCAN+rVV10's adsorption energies of water, with no vibrations, against 10 heats measured on oxides' powders: 39% off on average (our mark is 25%), and 10 are too large in size; the changes between them are 59% off (mark 50%), and 26 of 33 go the right way. This missed our marks. r²SCAN+rVV10's adsorption energies of water and ammonia, with no vibrations, against 6 from thermal desorption off single faces of TiO2 and MgO: 24% off on average (our mark is 25%), and 5 are too large in size; the changes between them are 40% off (mark 50%), and 6 of 6 go the right way. This met our marks. r²SCAN+rVV10's surface energies with water, against 7 measured on powders: 62% off on average (our mark is 25%), and 0 are too large in size; the changes between them are 92% off (mark 50%), and 13 of 17 go the right way. This missed our marks. A search with twice the effort, from another seed, found a lower form, by over 0.02 J/m², in 3 of 34 films with an ending or moved ions that keep their phase. The largest gain was 0.09 J/m², or 8% of their mean surface energy. The records give the forms so found, but a film with no such start may have missed as much."], "members": [{"member": "1 × (H2O taken up) on each face", "r²SCAN+rVV10": 0.565, "r²SCAN": 0.454, "PBEsol": 0.328, "LDA": 0.305, "one-shot HSE06": 0.425}, {"member": "2 × (H2O taken up) on each face", "r²SCAN+rVV10": -0.189, "r²SCAN": -0.229, "PBEsol": -0.337, "LDA": -0.595, "one-shot HSE06": -0.184}, {"member": "3 × (H2O taken up) on each face", "note": "It was cut through a plane of cations, which left at least one face grooved or stepped, with its outer plane only partly filled. Its layers here are equal groups of cations in order of their heights as cut, and one may span two planes. It lies on another cut of the crystal than the one that breaks the fewest bonds, on which it ended higher or left its phase. Like films may lie on either cut, and a difference between them can be mainly due to that. The bare film that its change counts from lies on another cut of the crystal, so that change includes rearranging the film from one cut to the other. Some of its molecules are on no cation, and its levels depend on how those are turned, so they aren't compared.", "r²SCAN+rVV10": -0.649, "r²SCAN": -0.63, "PBEsol": -0.651, "LDA": -1.066, "one-shot HSE06": -0.513}, {"member": "4 × (H2O taken up) on each face", "note": "It was cut through a plane of cations, which left at least one face grooved or stepped, with its outer plane only partly filled. Its layers here are equal groups of cations in order of their heights as cut, and one may span two planes. It lies on another cut of the crystal than the one that breaks the fewest bonds, on which it ended higher or left its phase. Like films may lie on either cut, and a difference between them can be mainly due to that. The bare film that its change counts from lies on another cut of the crystal, so that change includes rearranging the film from one cut to the other. Some of its molecules are on no cation, and its levels depend on how those are turned, so they aren't compared.", "r²SCAN+rVV10": -0.995, "r²SCAN": -0.932, "PBEsol": -0.964, "LDA": -1.495, "one-shot HSE06": -0.766}], "agreement": {"margin": 0.02, "all methods": {"on_each_member's_sign": {"agree": 4, "disagree": 0}, "on_each_pair's_order": {"agree": 6, "disagree": 0}}, "r²SCAN against r²SCAN+rVV10": {"on_each_member's_sign": {"agree": 4, "disagree": 0}, "on_each_pair's_order": {"agree": 6, "disagree": 0}, "mean_difference": -0.0172, "mean_absolute_difference_as_percent_of_the_mean_size": 9.7, "mean_absolute_difference_in_changes_between_members_as_percent_of_their_mean_size": 11.3}, "PBEsol against r²SCAN+rVV10": {"on_each_member's_sign": {"agree": 4, "disagree": 0}, "on_each_pair's_order": {"agree": 6, "disagree": 0}, "mean_difference": -0.089, "mean_absolute_difference_as_percent_of_the_mean_size": 17.4, "mean_absolute_difference_in_changes_between_members_as_percent_of_their_mean_size": 18.5}, "LDA against r²SCAN+rVV10": {"on_each_member's_sign": {"agree": 4, "disagree": 0}, "on_each_pair's_order": {"agree": 6, "disagree": 0}, "mean_difference": -0.396, "mean_absolute_difference_as_percent_of_the_mean_size": 66.0, "mean_absolute_difference_in_changes_between_members_as_percent_of_their_mean_size": 14.2}, "one-shot HSE06 against r²SCAN+rVV10": {"on_each_member's_sign": {"agree": 4, "disagree": 0}, "on_each_pair's_order": {"agree": 6, "disagree": 0}, "mean_difference": 0.0575, "mean_absolute_difference_as_percent_of_the_mean_size": 21.3, "mean_absolute_difference_in_changes_between_members_as_percent_of_their_mean_size": 24.1}}}, {"quantity": "the film's energy over the compound's usual crystal, against free H2O at 0 K, in meV per cation", "methods_and_checks": ["Single points, in VASP unless another code is named, on r²SCAN+rVV10 structures that the learned potential PET-MAD searched, at 0 K with static nuclei. One-shot HSE06 is HSE06's energy and levels on r²SCAN+rVV10's orbitals, without self-consistency. r²SCAN+rVV10's adsorption energies of water, with no vibrations, against 10 heats measured on oxides' powders: 39% off on average (our mark is 25%), and 10 are too large in size; the changes between them are 59% off (mark 50%), and 26 of 33 go the right way. This missed our marks. r²SCAN+rVV10's adsorption energies of water and ammonia, with no vibrations, against 6 from thermal desorption off single faces of TiO2 and MgO: 24% off on average (our mark is 25%), and 5 are too large in size; the changes between them are 40% off (mark 50%), and 6 of 6 go the right way. This met our marks. r²SCAN+rVV10's surface energies with water, against 7 measured on powders: 62% off on average (our mark is 25%), and 0 are too large in size; the changes between them are 92% off (mark 50%), and 13 of 17 go the right way. This missed our marks. A search with twice the effort, from another seed, found a lower form, by over 0.02 J/m², in 3 of 34 films with an ending or moved ions that keep their phase. The largest gain was 0.09 J/m², or 8% of their mean surface energy. The records give the forms so found, but a film with no such start may have missed as much."], "members": [{"member": "1 × (H2O taken up) on each face", "r²SCAN+rVV10": 102.7, "r²SCAN": 82.4, "PBEsol": 59.5, "LDA": 55.4, "one-shot HSE06": 77.3}, {"member": "2 × (H2O taken up) on each face", "r²SCAN+rVV10": -34.3, "r²SCAN": -41.6, "PBEsol": -61.3, "LDA": -108.1, "one-shot HSE06": -33.4}, {"member": "3 × (H2O taken up) on each face", "note": "It was cut through a plane of cations, which left at least one face grooved or stepped, with its outer plane only partly filled. Its layers here are equal groups of cations in order of their heights as cut, and one may span two planes. It lies on another cut of the crystal than the one that breaks the fewest bonds, on which it ended higher or left its phase. Like films may lie on either cut, and a difference between them can be mainly due to that. The bare film that its change counts from lies on another cut of the crystal, so that change includes rearranging the film from one cut to the other. Some of its molecules are on no cation, and its levels depend on how those are turned, so they aren't compared.", "r²SCAN+rVV10": -117.9, "r²SCAN": -114.4, "PBEsol": -118.3, "LDA": -193.7, "one-shot HSE06": -93.1}, {"member": "4 × (H2O taken up) on each face", "note": "It was cut through a plane of cations, which left at least one face grooved or stepped, with its outer plane only partly filled. Its layers here are equal groups of cations in order of their heights as cut, and one may span two planes. It lies on another cut of the crystal than the one that breaks the fewest bonds, on which it ended higher or left its phase. Like films may lie on either cut, and a difference between them can be mainly due to that. The bare film that its change counts from lies on another cut of the crystal, so that change includes rearranging the film from one cut to the other. Some of its molecules are on no cation, and its levels depend on how those are turned, so they aren't compared.", "r²SCAN+rVV10": -180.7, "r²SCAN": -169.2, "PBEsol": -175.1, "LDA": -271.5, "one-shot HSE06": -139.1}], "agreement": {"margin": 3.0, "all methods": {"on_each_member's_sign": {"agree": 4, "disagree": 0}, "on_each_pair's_order": {"agree": 6, "disagree": 0}}, "r²SCAN against r²SCAN+rVV10": {"on_each_member's_sign": {"agree": 4, "disagree": 0}, "on_each_pair's_order": {"agree": 6, "disagree": 0}, "mean_difference": -3.15, "mean_absolute_difference_as_percent_of_the_mean_size": 9.8, "mean_absolute_difference_in_changes_between_members_as_percent_of_their_mean_size": 11.4}, "PBEsol against r²SCAN+rVV10": {"on_each_member's_sign": {"agree": 4, "disagree": 0}, "on_each_pair's_order": {"agree": 6, "disagree": 0}, "mean_difference": -16.2, "mean_absolute_difference_as_percent_of_the_mean_size": 17.5, "mean_absolute_difference_in_changes_between_members_as_percent_of_their_mean_size": 18.5}, "LDA against r²SCAN+rVV10": {"on_each_member's_sign": {"agree": 4, "disagree": 0}, "on_each_pair's_order": {"agree": 6, "disagree": 0}, "mean_difference": -71.9, "mean_absolute_difference_as_percent_of_the_mean_size": 66.0, "mean_absolute_difference_in_changes_between_members_as_percent_of_their_mean_size": 14.2}, "one-shot HSE06 against r²SCAN+rVV10": {"on_each_member's_sign": {"agree": 4, "disagree": 0}, "on_each_pair's_order": {"agree": 6, "disagree": 0}, "mean_difference": 10.5, "mean_absolute_difference_as_percent_of_the_mean_size": 21.3, "mean_absolute_difference_in_changes_between_members_as_percent_of_their_mean_size": 24.1}}}, {"quantity": "the energy of the change from the bare film, against free H2O at 0 K, in eV for each (H2O taken up)", "methods_and_checks": ["Single points, in VASP unless another code is named, on r²SCAN+rVV10 structures that the learned potential PET-MAD searched, at 0 K with static nuclei. One-shot HSE06 is HSE06's energy and levels on r²SCAN+rVV10's orbitals, without self-consistency. r²SCAN+rVV10's adsorption energies of water, with no vibrations, against 10 heats measured on oxides' powders: 39% off on average (our mark is 25%), and 10 are too large in size; the changes between them are 59% off (mark 50%), and 26 of 33 go the right way. This missed our marks. r²SCAN+rVV10's adsorption energies of water and ammonia, with no vibrations, against 6 from thermal desorption off single faces of TiO2 and MgO: 24% off on average (our mark is 25%), and 5 are too large in size; the changes between them are 40% off (mark 50%), and 6 of 6 go the right way. This met our marks. r²SCAN+rVV10's surface energies with water, against 7 measured on powders: 62% off on average (our mark is 25%), and 0 are too large in size; the changes between them are 92% off (mark 50%), and 13 of 17 go the right way. This missed our marks. A search with twice the effort, from another seed, found a lower form, by over 0.02 J/m², in 3 of 34 films with an ending or moved ions that keep their phase. The largest gain was 0.09 J/m², or 8% of their mean surface energy. The records give the forms so found, but a film with no such start may have missed as much."], "members": [{"member": "1 × (H2O taken up) on each face", "r²SCAN+rVV10": -1.424, "r²SCAN": -1.292, "PBEsol": -1.306, "LDA": -1.66, "one-shot HSE06": -1.115}, {"member": "2 × (H2O taken up) on each face", "r²SCAN+rVV10": -1.397, "r²SCAN": -1.266, "PBEsol": -1.257, "LDA": -1.647, "one-shot HSE06": -1.111}, {"member": "3 × (H2O taken up) on each face", "note": "It was cut through a plane of cations, which left at least one face grooved or stepped, with its outer plane only partly filled. Its layers here are equal groups of cations in order of their heights as cut, and one may span two planes. It lies on another cut of the crystal than the one that breaks the fewest bonds, on which it ended higher or left its phase. Like films may lie on either cut, and a difference between them can be mainly due to that. The bare film that its change counts from lies on another cut of the crystal, so that change includes rearranging the film from one cut to the other. Some of its molecules are on no cation, and its levels depend on how those are turned, so they aren't compared.", "r²SCAN+rVV10": -1.21, "r²SCAN": -1.087, "PBEsol": -1.028, "LDA": -1.383, "one-shot HSE06": -0.94}, {"member": "4 × (H2O taken up) on each face", "note": "It was cut through a plane of cations, which left at least one face grooved or stepped, with its outer plane only partly filled. Its layers here are equal groups of cations in order of their heights as cut, and one may span two planes. It lies on another cut of the crystal than the one that breaks the fewest bonds, on which it ended higher or left its phase. Like films may lie on either cut, and a difference between them can be mainly due to that. The bare film that its change counts from lies on another cut of the crystal, so that change includes rearranging the film from one cut to the other. Some of its molecules are on no cation, and its levels depend on how those are turned, so they aren't compared.", "r²SCAN+rVV10": -1.065, "r²SCAN": -0.952, "PBEsol": -0.913, "LDA": -1.232, "one-shot HSE06": -0.82}], "agreement": {"margin": 0.03, "all methods": {"on_each_member's_sign": {"agree": 4, "disagree": 0}, "on_each_pair's_order": {"agree": 5, "disagree": 0, "too_close_to_tell": 1}}, "r²SCAN against r²SCAN+rVV10": {"on_each_member's_sign": {"agree": 4, "disagree": 0}, "on_each_pair's_order": {"agree": 5, "disagree": 0, "too_close_to_tell": 1}, "mean_difference": 0.125, "mean_absolute_difference_as_percent_of_the_mean_size": 9.8, "mean_absolute_difference_in_changes_between_members_as_percent_of_their_mean_size": 5.1}, "PBEsol against r²SCAN+rVV10": {"on_each_member's_sign": {"agree": 4, "disagree": 0}, "on_each_pair's_order": {"agree": 5, "disagree": 0, "too_close_to_tell": 1}, "mean_difference": 0.148, "mean_absolute_difference_as_percent_of_the_mean_size": 11.6, "mean_absolute_difference_in_changes_between_members_as_percent_of_their_mean_size": 16.1}, "LDA against r²SCAN+rVV10": {"on_each_member's_sign": {"agree": 4, "disagree": 0}, "on_each_pair's_order": {"agree": 5, "disagree": 0, "too_close_to_tell": 1}, "mean_difference": -0.207, "mean_absolute_difference_as_percent_of_the_mean_size": 16.2, "mean_absolute_difference_in_changes_between_members_as_percent_of_their_mean_size": 24.7}, "one-shot HSE06 against r²SCAN+rVV10": {"on_each_member's_sign": {"agree": 4, "disagree": 0}, "on_each_pair's_order": {"agree": 5, "disagree": 0, "too_close_to_tell": 1}, "mean_difference": 0.277, "mean_absolute_difference_as_percent_of_the_mean_size": 21.8, "mean_absolute_difference_in_changes_between_members_as_percent_of_their_mean_size": 16.5}}}, {"quantity": "the mean surface energy of its two faces, against free HF at 0 K, in J/m²", "methods_and_checks": ["Single points, in VASP unless another code is named, on r²SCAN+rVV10 structures that the learned potential PET-MAD searched, at 0 K with static nuclei. One-shot HSE06 is HSE06's energy and levels on r²SCAN+rVV10's orbitals, without self-consistency. It hasn't been checked against measurements. A search with twice the effort, from another seed, found a lower form, by over 0.02 J/m², in 3 of 34 films with an ending or moved ions that keep their phase. The largest gain was 0.09 J/m², or 8% of their mean surface energy. The records give the forms so found, but a film with no such start may have missed as much."], "members": [{"member": "1 × (HF taken up) on each face", "note": "It was cut through a plane of cations, which left at least one face grooved or stepped, with its outer plane only partly filled. Its layers here are equal groups of cations in order of their heights as cut, and one may span two planes. It lies on another cut of the crystal than the one that breaks the fewest bonds, on which it ended higher or left its phase. Like films may lie on either cut, and a difference between them can be mainly due to that. The bare film that its change counts from lies on another cut of the crystal, so that change includes rearranging the film from one cut to the other.", "r²SCAN+rVV10": 0.473, "r²SCAN": 0.335, "PBEsol": 0.322, "LDA": 0.355, "one-shot HSE06": 0.286}, {"member": "3 × (HF taken up) on each face", "r²SCAN+rVV10": -1.219, "r²SCAN": -1.236, "PBEsol": -1.079, "LDA": -1.44, "one-shot HSE06": -1.078}], "agreement": {"margin": 0.02, "all methods": {"on_each_member's_sign": {"agree": 2, "disagree": 0}, "on_each_pair's_order": {"agree": 1, "disagree": 0}}, "r²SCAN against r²SCAN+rVV10": {"on_each_member's_sign": {"agree": 2, "disagree": 0}, "on_each_pair's_order": {"agree": 1, "disagree": 0}, "mean_difference": -0.0775, "mean_absolute_difference_as_percent_of_the_mean_size": 9.2, "mean_absolute_difference_in_changes_between_members_as_percent_of_their_mean_size": 7.2}, "PBEsol against r²SCAN+rVV10": {"on_each_member's_sign": {"agree": 2, "disagree": 0}, "on_each_pair's_order": {"agree": 1, "disagree": 0}, "mean_difference": -0.0055, "mean_absolute_difference_as_percent_of_the_mean_size": 17.2, "mean_absolute_difference_in_changes_between_members_as_percent_of_their_mean_size": 17.2}, "LDA against r²SCAN+rVV10": {"on_each_member's_sign": {"agree": 2, "disagree": 0}, "on_each_pair's_order": {"agree": 1, "disagree": 0}, "mean_difference": -0.169, "mean_absolute_difference_as_percent_of_the_mean_size": 20.0, "mean_absolute_difference_in_changes_between_members_as_percent_of_their_mean_size": 6.1}, "one-shot HSE06 against r²SCAN+rVV10": {"on_each_member's_sign": {"agree": 2, "disagree": 0}, "on_each_pair's_order": {"agree": 1, "disagree": 0}, "mean_difference": -0.023, "mean_absolute_difference_as_percent_of_the_mean_size": 19.4, "mean_absolute_difference_in_changes_between_members_as_percent_of_their_mean_size": 19.4}}}, {"quantity": "the film's energy over the compound's usual crystal, against free HF at 0 K, in meV per cation", "methods_and_checks": ["Single points, in VASP unless another code is named, on r²SCAN+rVV10 structures that the learned potential PET-MAD searched, at 0 K with static nuclei. One-shot HSE06 is HSE06's energy and levels on r²SCAN+rVV10's orbitals, without self-consistency. It hasn't been checked against measurements. A search with twice the effort, from another seed, found a lower form, by over 0.02 J/m², in 3 of 34 films with an ending or moved ions that keep their phase. The largest gain was 0.09 J/m², or 8% of their mean surface energy. The records give the forms so found, but a film with no such start may have missed as much."], "members": [{"member": "1 × (HF taken up) on each face", "note": "It was cut through a plane of cations, which left at least one face grooved or stepped, with its outer plane only partly filled. Its layers here are equal groups of cations in order of their heights as cut, and one may span two planes. It lies on another cut of the crystal than the one that breaks the fewest bonds, on which it ended higher or left its phase. Like films may lie on either cut, and a difference between them can be mainly due to that. The bare film that its change counts from lies on another cut of the crystal, so that change includes rearranging the film from one cut to the other.", "r²SCAN+rVV10": 85.8, "r²SCAN": 60.9, "PBEsol": 58.5, "LDA": 64.5, "one-shot HSE06": 51.9}, {"member": "3 × (HF taken up) on each face", "r²SCAN+rVV10": -221.5, "r²SCAN": -224.4, "PBEsol": -195.9, "LDA": -261.6, "one-shot HSE06": -195.8}], "agreement": {"margin": 3.0, "all methods": {"on_each_member's_sign": {"agree": 2, "disagree": 0}, "on_each_pair's_order": {"agree": 1, "disagree": 0}}, "r²SCAN against r²SCAN+rVV10": {"on_each_member's_sign": {"agree": 2, "disagree": 0}, "on_each_pair's_order": {"agree": 1, "disagree": 0}, "mean_difference": -13.9, "mean_absolute_difference_as_percent_of_the_mean_size": 9.0, "mean_absolute_difference_in_changes_between_members_as_percent_of_their_mean_size": 7.2}, "PBEsol against r²SCAN+rVV10": {"on_each_member's_sign": {"agree": 2, "disagree": 0}, "on_each_pair's_order": {"agree": 1, "disagree": 0}, "mean_difference": -0.85, "mean_absolute_difference_as_percent_of_the_mean_size": 17.2, "mean_absolute_difference_in_changes_between_members_as_percent_of_their_mean_size": 17.2}, "LDA against r²SCAN+rVV10": {"on_each_member's_sign": {"agree": 2, "disagree": 0}, "on_each_pair's_order": {"agree": 1, "disagree": 0}, "mean_difference": -30.7, "mean_absolute_difference_as_percent_of_the_mean_size": 20.0, "mean_absolute_difference_in_changes_between_members_as_percent_of_their_mean_size": 6.1}, "one-shot HSE06 against r²SCAN+rVV10": {"on_each_member's_sign": {"agree": 2, "disagree": 0}, "on_each_pair's_order": {"agree": 1, "disagree": 0}, "mean_difference": -4.1, "mean_absolute_difference_as_percent_of_the_mean_size": 19.4, "mean_absolute_difference_in_changes_between_members_as_percent_of_their_mean_size": 19.4}}}, {"quantity": "the energy of the change from the bare film, against free HF at 0 K, in eV for each (HF taken up)", "methods_and_checks": ["Single points, in VASP unless another code is named, on r²SCAN+rVV10 structures that the learned potential PET-MAD searched, at 0 K with static nuclei. One-shot HSE06 is HSE06's energy and levels on r²SCAN+rVV10's orbitals, without self-consistency. It hasn't been checked against measurements. A search with twice the effort, from another seed, found a lower form, by over 0.02 J/m², in 3 of 34 films with an ending or moved ions that keep their phase. The largest gain was 0.09 J/m², or 8% of their mean surface energy. The records give the forms so found, but a film with no such start may have missed as much."], "members": [{"member": "1 × (HF taken up) on each face", "note": "It was cut through a plane of cations, which left at least one face grooved or stepped, with its outer plane only partly filled. Its layers here are equal groups of cations in order of their heights as cut, and one may span two planes. It lies on another cut of the crystal than the one that breaks the fewest bonds, on which it ended higher or left its phase. Like films may lie on either cut, and a difference between them can be mainly due to that. The bare film that its change counts from lies on another cut of the crystal, so that change includes rearranging the film from one cut to the other.", "r²SCAN+rVV10": -1.593, "r²SCAN": -1.507, "PBEsol": -1.315, "LDA": -1.569, "one-shot HSE06": -1.369}, {"member": "3 × (HF taken up) on each face", "r²SCAN+rVV10": -1.555, "r²SCAN": -1.453, "PBEsol": -1.287, "LDA": -1.61, "one-shot HSE06": -1.282}], "agreement": {"margin": 0.03, "all methods": {"on_each_member's_sign": {"agree": 2, "disagree": 0}, "on_each_pair's_order": {"agree": 0, "disagree": 1}}, "r²SCAN against r²SCAN+rVV10": {"on_each_member's_sign": {"agree": 2, "disagree": 0}, "on_each_pair's_order": {"agree": 1, "disagree": 0}, "mean_difference": 0.094, "mean_absolute_difference_as_percent_of_the_mean_size": 6.0, "mean_absolute_difference_in_changes_between_members_as_percent_of_their_mean_size": 42.1}, "PBEsol against r²SCAN+rVV10": {"on_each_member's_sign": {"agree": 2, "disagree": 0}, "on_each_pair's_order": {"agree": 0, "disagree": 0, "too_close_to_tell": 1}, "mean_difference": 0.273, "mean_absolute_difference_as_percent_of_the_mean_size": 17.3, "mean_absolute_difference_in_changes_between_members_as_percent_of_their_mean_size": 26.3}, "LDA against r²SCAN+rVV10": {"on_each_member's_sign": {"agree": 2, "disagree": 0}, "on_each_pair's_order": {"agree": 0, "disagree": 1}, "mean_difference": -0.0155, "mean_absolute_difference_as_percent_of_the_mean_size": 2.5, "mean_absolute_difference_in_changes_between_members_as_percent_of_their_mean_size": 207.9}, "one-shot HSE06 against r²SCAN+rVV10": {"on_each_member's_sign": {"agree": 2, "disagree": 0}, "on_each_pair's_order": {"agree": 1, "disagree": 0}, "mean_difference": 0.248, "mean_absolute_difference_as_percent_of_the_mean_size": 15.8, "mean_absolute_difference_in_changes_between_members_as_percent_of_their_mean_size": 128.9}}}, {"quantity": "the mean surface energy of its two faces, against free NH3 and H2O at 0 K, in J/m²", "methods_and_checks": ["Single points, in VASP unless another code is named, on r²SCAN+rVV10 structures that the learned potential PET-MAD searched, at 0 K with static nuclei. One-shot HSE06 is HSE06's energy and levels on r²SCAN+rVV10's orbitals, without self-consistency. It hasn't been checked against measurements. A search with twice the effort, from another seed, found a lower form, by over 0.02 J/m², in 3 of 34 films with an ending or moved ions that keep their phase. The largest gain was 0.09 J/m², or 8% of their mean surface energy. The records give the forms so found, but a film with no such start may have missed as much."], "members": [{"member": "1 × (O replaced by NH) on each face", "r²SCAN+rVV10": 1.538, "r²SCAN": 1.373, "PBEsol": 1.175, "LDA": 1.32, "one-shot HSE06": 1.225}, {"member": "1 × (3 O replaced by 2 N) on each face", "r²SCAN+rVV10": 3.973, "r²SCAN": 3.746, "PBEsol": 3.224, "LDA": 3.623, "one-shot HSE06": 3.532}], "agreement": {"margin": 0.02, "all methods": {"on_each_member's_sign": {"agree": 2, "disagree": 0}, "on_each_pair's_order": {"agree": 1, "disagree": 0}}, "r²SCAN against r²SCAN+rVV10": {"on_each_member's_sign": {"agree": 2, "disagree": 0}, "on_each_pair's_order": {"agree": 1, "disagree": 0}, "mean_difference": -0.196, "mean_absolute_difference_as_percent_of_the_mean_size": 7.1, "mean_absolute_difference_in_changes_between_members_as_percent_of_their_mean_size": 2.5}, "PBEsol against r²SCAN+rVV10": {"on_each_member's_sign": {"agree": 2, "disagree": 0}, "on_each_pair's_order": {"agree": 1, "disagree": 0}, "mean_difference": -0.556, "mean_absolute_difference_as_percent_of_the_mean_size": 20.2, "mean_absolute_difference_in_changes_between_members_as_percent_of_their_mean_size": 15.9}, "LDA against r²SCAN+rVV10": {"on_each_member's_sign": {"agree": 2, "disagree": 0}, "on_each_pair's_order": {"agree": 1, "disagree": 0}, "mean_difference": -0.284, "mean_absolute_difference_as_percent_of_the_mean_size": 10.3, "mean_absolute_difference_in_changes_between_members_as_percent_of_their_mean_size": 5.4}, "one-shot HSE06 against r²SCAN+rVV10": {"on_each_member's_sign": {"agree": 2, "disagree": 0}, "on_each_pair's_order": {"agree": 1, "disagree": 0}, "mean_difference": -0.377, "mean_absolute_difference_as_percent_of_the_mean_size": 13.7, "mean_absolute_difference_in_changes_between_members_as_percent_of_their_mean_size": 5.3}}}, {"quantity": "the film's energy over the compound's usual crystal, against free NH3 and H2O at 0 K, in meV per cation", "methods_and_checks": ["Single points, in VASP unless another code is named, on r²SCAN+rVV10 structures that the learned potential PET-MAD searched, at 0 K with static nuclei. One-shot HSE06 is HSE06's energy and levels on r²SCAN+rVV10's orbitals, without self-consistency. It hasn't been checked against measurements. A search with twice the effort, from another seed, found a lower form, by over 0.02 J/m², in 3 of 34 films with an ending or moved ions that keep their phase. The largest gain was 0.09 J/m², or 8% of their mean surface energy. The records give the forms so found, but a film with no such start may have missed as much."], "members": [{"member": "1 × (O replaced by NH) on each face", "r²SCAN+rVV10": 279.4, "r²SCAN": 249.3, "PBEsol": 213.3, "LDA": 239.8, "one-shot HSE06": 222.5}, {"member": "1 × (3 O replaced by 2 N) on each face", "r²SCAN+rVV10": 721.5, "r²SCAN": 680.3, "PBEsol": 585.6, "LDA": 657.9, "one-shot HSE06": 641.5}], "agreement": {"margin": 3.0, "all methods": {"on_each_member's_sign": {"agree": 2, "disagree": 0}, "on_each_pair's_order": {"agree": 1, "disagree": 0}}, "r²SCAN against r²SCAN+rVV10": {"on_each_member's_sign": {"agree": 2, "disagree": 0}, "on_each_pair's_order": {"agree": 1, "disagree": 0}, "mean_difference": -35.7, "mean_absolute_difference_as_percent_of_the_mean_size": 7.1, "mean_absolute_difference_in_changes_between_members_as_percent_of_their_mean_size": 2.5}, "PBEsol against r²SCAN+rVV10": {"on_each_member's_sign": {"agree": 2, "disagree": 0}, "on_each_pair's_order": {"agree": 1, "disagree": 0}, "mean_difference": -101.0, "mean_absolute_difference_as_percent_of_the_mean_size": 20.2, "mean_absolute_difference_in_changes_between_members_as_percent_of_their_mean_size": 15.8}, "LDA against r²SCAN+rVV10": {"on_each_member's_sign": {"agree": 2, "disagree": 0}, "on_each_pair's_order": {"agree": 1, "disagree": 0}, "mean_difference": -51.6, "mean_absolute_difference_as_percent_of_the_mean_size": 10.3, "mean_absolute_difference_in_changes_between_members_as_percent_of_their_mean_size": 5.4}, "one-shot HSE06 against r²SCAN+rVV10": {"on_each_member's_sign": {"agree": 2, "disagree": 0}, "on_each_pair's_order": {"agree": 1, "disagree": 0}, "mean_difference": -68.4, "mean_absolute_difference_as_percent_of_the_mean_size": 13.7, "mean_absolute_difference_in_changes_between_members_as_percent_of_their_mean_size": 5.2}}}]}